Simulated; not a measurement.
{"formula": "NpOAt", "space_group": "P4/nmm", "property": "magnetic ground state among collinear orders", "method": {"name": "r²SCAN+rVV10", "program": "dft", "known_error": "On compounds of Ce, Yb and the actinides in our tests, it told rightly whether a magnet has a net moment or is an antiferromagnet in 29 of 41, and gave moments to 30 of 43 that have no magnetic order."}, "notes": ["The moments are spins alone, and a site's is that within a sphere whose radius is about 0.4 of its atom's shortest bond.", "The values with spin–orbit coupling rest on a further run, with no atom moved and the spins started along c. All the others leave it out. A small change in an actinide's spin doesn't show that the coupling matters little.", "Nearly all the compounds of At from which the hull is built are copies of like elements' compounds, so a missing competing phase is likelier than usual.", "Spin–orbit coupling, left out unless a result names it, is strong in At. In our r²SCAN tests it raised four astatides' formation energies by 0.2 eV per At atom, lowered KAtF₄'s by as much, and narrowed the astatides' gaps by up to 0.9 eV.", "A partly filled 5f shell has several states in r²SCAN, and a calculation can end in one that is up to 0.1 eV per atom above the lowest, with another gap and another ranking of the magnetic orders.", "The moments on neptunium are the spins alone, without the orbital moment, which opposes the spin and is usually as large or larger. The real moments on neptunium, and their order, may be quite different, or they may vanish.", "r²SCAN puts the filled 5f levels of neptunium too high and the empty ones too low, so the real gap may be much wider than r²SCAN's.", "With spin–orbit coupling a gap in r²SCAN+rVV10 is usually too narrow, so it needn't be nearer the real one than the gap without."], "caution": "Some of these results are doubtful; see the notes after them.", "values": {"magnetic_order": "antiferromagnetic", "kind_of_order_is_decided_in_this_method": false, "net_moment_μB_per_formula_unit": 0.0, "site_moments_μB": {"Np": [3.34, -3.34]}, "with_spin_orbit": {"sizes_of_spin_moments_μB": {"Np": 3.2}}, "without_it_on_the_same_k_points": {"sizes_of_spin_moments_μB": {"Np": 3.34}}}, "structure": {"origin_choice": 2, "cell": {"a": 4.12, "c": 9.238}, "sites": [["Np", "2c", 0.25, 0.25, 0.1194], ["O", "2a", 0.75, 0.25, 0], ["At", "2c", 0.25, 0.25, 0.6729]], "relaxed_in": "r²SCAN+rVV10", "starting_structure": "a guess, made by putting other elements into another crystal's structure, with its cell estimated from like compounds, by learned potentials and a fit to DFT's volumes"}, "ground_state": {"method": "r²SCAN+rVV10", "program": "dft", "energy_above_hull_meV_per_atom": 0}, "notes_on_the_results": {"notes": ["By their coarse meshes of k-points, the list's energies can be several meV off.", "The magnetic order is undecided, since the states that were compared may fill their orbitals differently. The values are for the one that ends lowest. Spins are opposed in half of the Np–Np pairs at 3.65 Å and in half at 4.12 Å. The spins form alternating (102) layers, 3.1 Å apart.", "This is the lowest state, but for one that is told of below, found from eight collinear starts. The list's distances and energies, per Np, are from rougher runs with fewer k-points, on the structure relaxed from parallel spins. With the full k-points, this state lies 390 meV per Np below parallel spins. The order that is lowest in the list has no final run to set against this one, so the pattern of the opposed spins is in doubt. Relaxing the crystal in its magnetic order failed or led to another order, so its structure is not its own minimum. The list leaves out further states, from +0.8 up. In the list, the states at 0 and +143 are metals.", "An earlier run with moments ended about 12 meV per atom below the ground state that is given, in a state of the electrons that the final runs didn't find again. So the crystal's energy is probably too high by about that, and the differences between its magnetic orders are in doubt."]}}